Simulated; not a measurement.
{"formula": "CsCoScCl6", "space_group": "C2", "property": "effective masses", "method": {"name": "r²SCAN+U+rVV10 without spin–orbit coupling or phonons, as the bare bands' conductivity masses, averaged over each edge's carriers at 300 K", "program": "The DFT code and BoltzTraP2 26.3.1"}, "notes": ["A carrier's mass is the harmonic mean over directions.", "The distance to the next band is the least at one k-point, among the states within 0.1 eV of the edge.", "A density-of-states mass is that of one band with both spins which would hold as many carriers.", "The moments are held in their order, which a real crystal may have lost at 300 K. Another order, even of nearly the same energy, can halve or double a heavy mass.", "Values are capped at 50 mₑ. A heavier mass is only rough, and the interpolation's noise can make it far too light.", "These masses can depend strongly on the U, and with the same U two codes differed by a quarter in one of our tests. Real carriers in such a crystal may hop as small polarons, which are left out.", "Coordinates of k are in the reciprocal axes of the conventional cell.", "The remaining notes are on the crystal's structure and ground state.", "The crystal's structure is within 0.1 Å of space group P312.", "In our tests on five chlorides and bromides, the gap in r²SCAN with a U was up to 1.5 eV too narrow.", "r²SCAN+U+rVV10 can choose the wrong magnetic order, or give one to a crystal that really has none.", "With a U, an order of the d orbitals can distort a crystal far more than it really does."], "caution": "Some of these results are doubtful; see the notes after them.", "structure": {"cell": {"a": 6.375, "b": 11.08, "c": 7.79, "beta": 90.03}, "sites": [["Cs", "2a", 0, 0, 0], ["Co", "2b", 0, 0.6668, 0.5], ["Sc", "2b", 0, 0.334, 0.5], ["Cl", "4c", 0.1259, 0.5024, 0.6845], ["Cl", "4c", 0.1795, 0.8156, 0.6806], ["Cl", "4c", 0.1864, 0.1835, 0.682]], "relaxed_in": "r²SCAN+U+rVV10 (U = 2.3 eV on Co)", "starting_structure": "a calculated one from the Alexandria database"}, "values": {"electron_mass_mₑ": 24, "electron_masses_by_direction_mₑ": {"along b": 13, "along a": 22, "along c": "over 50"}, "electron_density_of_states_mass_mₑ": 9.2, "effective_density_of_conduction_states_at_300_K_per_cm3": 7e+20, "conduction_bottom_at": "zone-boundary point k = (0, 1, 0)", "distance_to_the_next_conduction_band_of_its_spin_eV": 0.5, "distance_to_the_conduction_bottom_of_the_other_spin_eV": 0.62, "hole_mass_mₑ": 7.1, "hole_masses_by_direction_mₑ": {"along b": 4.7, "along a": 6.6, "along c": 17}, "hole_density_of_states_mass_mₑ": 5.2, "effective_density_of_valence_states_at_300_K_per_cm3": 3e+20, "valence_top_at": "Γ", "distance_to_the_next_valence_band_of_its_spin_eV": 0.01, "distance_to_the_valence_top_of_the_other_spin_eV": 0.07}, "ground_state": {"method": "r²SCAN+U+rVV10", "program": "dft", "energy_above_hull_meV_per_atom": 45, "magnetic_order": "ferromagnetic", "kind_of_order_is_decided_in_this_method": false}, "notes_on_the_results": {"notes": ["Electrons, whose edge lies at the zone-boundary point k = (0, 1, 0): 13.0 mₑ along b, 22.0 along a and 800 along c, with a harmonic mean of 24.3. Their density-of-states mass, that of one band with both spins which would hold as many carriers as all their valleys do, is 9.17 mₑ. At the edge's own wavevector, the next band of its spin lies 0.69 eV higher. Among the states within 0.1 eV of the edge, that vertical distance falls to about 0.50 eV. The other spin's edge lies about 0.62 eV higher.", "The remaining notes are on the crystal's structure and ground state.", "The crystal's relaxation began in space group P312 with 9 atoms in the primitive cell, and didn't keep that symmetry.", "The magnetic order is undecided, since the lowest states are too close to rank with confidence."], "on_the_method": {"known_error": "We have no test on magnets or on bands as narrow as its electrons' and holes', whose masses depend strongly on the functional and the U, and whose real carriers often hop as small polarons."}}, "run_times": {"this_property": ["r²SCAN+U+rVV10 single point with band energies, 5 runs (9 atoms, 180 k-points, spin-polarised): from 25 s (bands at 34 k-points) to 91 s (bands at 293 k-points) on 16 vCPUs (Intel Xeon), summing to 4.9 min.", "BoltzTraP2, band interpolation and Boltzmann transport (9 atoms, 5 bands, 351 irreducible k-points): 5 s on 4 vCPUs (Intel Xeon).", "Together these used 78 vCPU-minutes."]}}